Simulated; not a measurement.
{"formula": "HgIrF6", "space_group": "R-3", "property": "magnetic ground state among collinear orders", "method": {"name": "r²SCAN", "program": "The DFT code, and the DFT code for spin–orbit coupling, in r²SCAN's locally collinear form", "known_error": "On insulators without a U in our tests, it told rightly whether a magnet has a net moment or is an antiferromagnet in 124 of 135, missed measured ordered moments by 0.4 μB on average, and gave an order to 9 of 22 that really have none. Its competing phases and elements may have used any of our builds. Put on one zero, their energies agreed within 0.13 meV per atom in nine of ten, but about one magnetic run in fifty ended in another state."}, "notes": ["The moments are spins alone, and a site's is that within a sphere whose radius is about 0.4 of its atom's shortest bond. That holds only a third to three quarters of a 4d or 5d ion's spin.", "The values with spin–orbit coupling rest on a further run, with no atom moved and the spins started along c. All the others leave it out.", "The ground state's two gaps alone don't show whether spin–orbit coupling has inverted the bands.", "The magnetic orders were compared without spin–orbit coupling, which is strong on Ir, and can change which is lowest.", "The nearest spins form triangles, whose three spins can't all be opposed. So a non-collinear order, which this search leaves out, may be lower."], "caution": "Some of these results are doubtful; see the notes after them.", "values": {"magnetic_order": "antiferromagnetic", "kind_of_order_is_decided_in_this_method": false, "net_moment_μB_per_formula_unit": 0.0, "site_moments_μB": {"Ir": [0.52, -0.52], "F": [0.04, -0.04]}, "with_spin_orbit": {"sizes_of_spin_moments_μB": {"Ir": 0.04}}, "without_it_on_the_same_k_points": {"sizes_of_spin_moments_μB": {"Ir": 0.52}}, "list_of_orders": [{"order": "the ground state's order (spins opposed in 2/3 of the Ir–Ir pairs at 5.16 Å and 2/3 at 5.78 Å)", "energy_meV_per_magnetic_atom": -0.4}, {"order": "spins opposed in 2/3 of the Ir–Ir pairs at 5.16 Å and 1/3 at 5.78 Å", "energy_meV_per_magnetic_atom": -0.3}, {"order": "spins opposed in none of the Ir–Ir pairs at 5.16 Å and all at 5.78 Å", "energy_meV_per_magnetic_atom": -0.3}, {"order": "parallel spins", "energy_meV_per_magnetic_atom": 0}]}, "structure": {"cell": {"a": 5.161, "c": 14.868}, "sites": [["Hg", "3a", 0, 0, 0], ["Ir", "3b", 0, 0, 0.5], ["F", "18f", 0.0258, 0.3151, 0.4229]], "relaxed_in": "r²SCAN", "starting_structure": "a calculated one, made by putting other elements into a structure from the Materials Project or the Crystallography Open Database and relaxing it with the learned potential PET-OMat"}, "ground_state": {"method": "r²SCAN", "program": "The DFT code, and the DFT code for spin–orbit coupling, in r²SCAN's locally collinear form", "energy_above_hull_meV_per_atom": 0}, "notes_on_the_results": {"notes": ["By their coarse meshes of k-points, the list's energies can be several meV off.", "The lowest orders that were compared lie within 1 meV per magnetic atom of each other, so in this method the crystal would order only below about 10 K, if at all, unless other pairs of spins couple more strongly.", "The magnetic order is undecided, since the lowest states are too close to rank with confidence. One of them has a net moment of 1.0 μB per formula unit, and the values are for another. Spins are opposed in 2/3 of the Ir–Ir pairs at 5.16 Å and in 2/3 at 5.78 Å. The spins form alternating (012) layers, 3.8 Å apart.", "This is the lowest state found from five collinear starts. The list's distances and energies, per Ir, are from rougher runs with fewer k-points, on the structure relaxed from parallel spins. With the full k-points, and relaxed only where that promised a gain, this state lies 0.4 meV per Ir below parallel spins. Relaxing this order promised next to no gain, so its structure is the one to which the parallel start relaxed. The gap depends on the order: in r²SCAN and on the same k-points, another state, with a net moment of 1.0 μB per formula unit, has a gap that is 0.11 eV narrower. The list leaves out the state without moments, which lies at +267.", "Without a U, the gap in r²SCAN of a compound with moments on an open d shell can be several times too narrow.", "The two runs' gaps are 0.68 eV with the coupling and 0.46 eV without it. The gap with the coupling is given as it stands, so its difference from the ground state's own gap includes the change of PAW data.", "With spin–orbit coupling, Ir's spin density can point many ways within each atom, and r²SCAN has no unique form for that. The run with it takes the locally collinear form, which follows the spin's direction at each point. The gap and Ir's spin can depend strongly on that choice, and on the code. The projected form, which is the DFT code's default and takes only the spin along one axis, tends to give narrower gaps, and the multicollinear form wider ones. None is known to be the most accurate.", "The integral of the spin density's size, whatever its direction, is 1.06 μB per formula unit with the coupling and 1.08 without it."]}}